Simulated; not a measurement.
{"formula": "CaMgAg2Sb2", "space_group": "Pm", "property": "relaxed structure and formation energy", "method": {"name": "r²SCAN", "program": "dft", "known_error": "On compounds other than oxides and halides in our tests, it missed measured formation enthalpies by 0.06 eV per atom and volumes by 1.6% on average. Its competing phases and elements may have used any of our builds. Put on one zero, their energies agreed within 0.13 meV per atom in nine of ten, but about one magnetic run in fifty ended in another state."}, "notes": ["The values with spin–orbit coupling rest on a further run, with no atom moved. All the others leave it out.", "The hull is built from a list of measured and predicted phases of these elements, in the same method. Most of those were relaxed by a learned potential and then loosely by DFT, which in a few left the potential's cell as it was.", "In our tests the cohesive energies of 22 transition metals missed by 0.4 eV per atom on average, and a compound carries its elements' errors in proportion.", "The states at the Fermi level are averaged over about 0.1 eV.", "A label such as Ca1 counts that element's sites, in the structure's order.", "Our list of phases has no other structure of this formula, so none was compared."], "values": {"formation_energy_eV_per_atom": -0.498, "energy_above_hull_meV_per_atom": 76, "cohesive_energy_eV_per_atom": 2.93, "band_gap_eV": 0.0, "states_at_fermi_level_per_eV_per_atom": 0.03, "unenhanced_sommerfeld_coefficient_mJ_per_K2_per_mol_of_atoms": 0.08, "density_g_per_cm3": 5.89, "volume_Å3_per_atom": 24.62, "magnetic_order": "none", "formation_energy_with_spin_orbit_eV_per_atom": -0.498, "band_gap_with_spin_orbit_eV": 0.0, "states_at_fermi_level_with_spin_orbit_per_eV_per_atom": 0.04, "dimensions_of_bonding": 3, "is_polar": true, "nearest_neighbours_Å": {"Ag–Sb": 2.78, "Mg–Ag": 2.78, "Ca–Ag": 2.92}, "neighbours": {"Ca1, Ca3 and Ca4": "4 Ag at 2.92 to 3.01 Å and 6 Sb at 3.28 to 3.49 Å", "Ca2": "4 Ag (2 at 2.97, 1 at 2.98 and 1 at 3.00 Å) and 6 Sb (1 at 3.27, 3 at 3.33 and 2 at 3.36 Å)", "Mg1, Mg2 and Mg4": "4 Ag at 2.80 to 2.84 Å and 6 Sb at 3.19 to 3.45 Å", "Mg3": "4 Ag (2 at 2.78, 1 at 2.79 and 1 at 2.81 Å) and 6 Sb at 3.19 to 3.52 Å", "Ag1": "4 Sb (2 at 2.92, 1 at 2.93 and 1 at 2.95 Å) and 4 Ca (2 at 2.92 and 2 at 2.94 Å)", "Ag2, Ag4 and Ag8": "4 Sb at 2.78 to 2.92 Å, 3 Mg at 2.80 to 2.84 Å and 1 Ca at 2.98 to 3.01 Å", "Ag3, Ag5 and Ag7": "2 Mg at 2.78 to 2.84 Å, 4 Sb at 2.81 to 2.98 Å and 2 Ca at 2.95 to 2.97 Å", "Ag6": "1 Mg at 2.79 Å, 4 Sb (2 at 2.82, 1 at 2.83 and 1 at 3.22 Å) and 3 Ca (2 at 2.97 and 1 at 2.99 Å)", "Sb1 and Sb6": "4 Ag at 2.78 to 2.90 Å, 2 Ca at 3.27 to 3.36 Å and 4 Mg at 3.24 to 3.52 Å", "Sb2": "4 Ag (1 at 2.81, 2 at 2.82 and 1 at 2.93 Å), 4 Ca (2 at 3.33 and 2 at 3.34 Å) and 2 Mg at 3.45 Å", "Sb3": "4 Ag (2 at 2.78 and 2 at 2.81 Å), 5 Mg (1 at 3.26, 2 at 3.31 and 2 at 3.35 Å) and 1 Ca at 3.33 Å", "Sb4": "4 Ag (1 at 2.83, 2 at 2.92 and 1 at 2.95 Å), 3 Mg (2 at 3.19 and 1 at 3.29 Å) and 3 Ca (2 at 3.34 and 1 at 3.49 Å)", "Sb5": "4 Ag (2 at 2.92, 1 at 2.97 and 1 at 2.98 Å), 1 Mg at 3.23 Å and 5 Ca (2 at 3.35, 2 at 3.36 and 1 at 3.49 Å)", "Sb7": "4 Ag (1 at 2.95 and 3 at 2.96 Å), 2 Mg at 3.26 and 3.45 Å and 4 Ca (2 at 3.30 and 2 at 3.32 Å)", "Sb8": "4 Ag (1 at 2.85, 2 at 2.87 and 1 at 3.22 Å), 3 Mg (1 at 3.19 and 2 at 3.37 Å) and 3 Ca (1 at 3.28 and 2 at 3.33 Å)"}, "lowest_mixture_of_other_formulas": [{"formula": "CaMg2Sb2", "space_group": "P-3m1", "share_of_atoms": 0.417, "formation_energy_eV_per_atom": -0.892, "structure_is_from": "the Materials Project"}, {"formula": "CaAgSb", "space_group": "P-62m", "share_of_atoms": 0.25, "formation_energy_eV_per_atom": -0.808, "structure_is_by_analogy": true}, {"formula": "Ag", "share_of_atoms": 0.25}, {"formula": "Sb", "share_of_atoms": 0.083}], "energy_above_that_mixture_meV_per_atom": 76}, "structure": {"cell": {"a": 9.421, "b": 4.707, "c": 14.114, "beta": 109.26}, "sites": [["Ca", "1a", 0, 0, 0], ["Ca", "1a", 0.2507, 0, 0.4962], ["Ca", "1a", 0.5054, 0, 0.9963], ["Ca", "1b", 0.1254, 0.5, 0.7397], ["Mg", "1a", 0.7432, 0, 0.4913], ["Mg", "1b", 0.3741, 0.5, 0.244], ["Mg", "1b", 0.6507, 0.5, 0.751], ["Mg", "1b", 0.8795, 0.5, 0.2547], ["Ag", "1a", 0.1882, 0, 0.8722], ["Ag", "1a", 0.4412, 0, 0.3627], ["Ag", "1a", 0.6873, 0, 0.8607], ["Ag", "1a", 0.9272, 0, 0.3708], ["Ag", "1b", 0.0658, 0.5, 0.1349], ["Ag", "1b", 0.3493, 0.5, 0.6307], ["Ag", "1b", 0.5729, 0.5, 0.1317], ["Ag", "1b", 0.8006, 0.5, 0.6084], ["Sb", "1a", 0.1248, 0, 0.2507], ["Sb", "1a", 0.3801, 0, 0.7462], ["Sb", "1a", 0.6286, 0, 0.2463], ["Sb", "1a", 0.8725, 0, 0.7381], ["Sb", "1b", 0.2531, 0.5, 0.0014], ["Sb", "1b", 0.5003, 0.5, 0.4872], ["Sb", "1b", 0.7529, 0.5, 0.9955], ["Sb", "1b", 1, 0.5, 0.4938]], "relaxed_in": "r²SCAN", "before_relaxation": {"source": "a calculated one from the Open Quantum Materials Database", "space_group": "Pm", "cell": {"a": 9.465, "b": 4.729, "c": 14.2, "beta": 109.3}, "sites": [["Ca", "1a", 0, 0, 0], ["Ca", "1a", 0.2504, 0, 0.4946], ["Ca", "1a", 0.5085, 0, 0.9969], ["Ca", "1b", 0.1237, 0.5, 0.7412], ["Mg", "1a", 0.7522, 0, 0.4949], ["Mg", "1b", 0.379, 0.5, 0.2478], ["Mg", "1b", 0.6397, 0.5, 0.7476], ["Mg", "1b", 0.8812, 0.5, 0.2514], ["Ag", "1a", 0.1907, 0, 0.8736], ["Ag", "1a", 0.4484, 0, 0.3664], ["Ag", "1a", 0.6862, 0, 0.8588], ["Ag", "1a", 0.928, 0, 0.3688], ["Ag", "1b", 0.072, 0.5, 0.1355], ["Ag", "1b", 0.339, 0.5, 0.6276], ["Ag", "1b", 0.5733, 0.5, 0.1325], ["Ag", "1b", 0.8, 0.5, 0.6108], ["Sb", "1a", 0.1294, 0, 0.2513], ["Sb", "1a", 0.3783, 0, 0.7455], ["Sb", "1a", 0.6296, 0, 0.2467], ["Sb", "1a", 0.8736, 0, 0.7392], ["Sb", "1b", 0.255, 0.5, 0.0015], ["Sb", "1b", 0.5007, 0.5, 0.4892], ["Sb", "1b", 0.7545, 0.5, 0.9958], ["Sb", "1b", 0.9992, 0.5, 0.4937]]}}, "notes_on_the_results": {"notes": ["DFT reaches this structure both by itself and after a learned potential has taken the relaxation's first steps. No distortion of lower symmetry was looked for, except any that an order of spins or orbitals brings, so the crystal may be unstable against one.", "The formation energy is relative to fcc Ca, hcp Mg, fcc Ag and rhombohedral Sb.", "The CaAgSb in the mixture lies 7 meV per atom below a measured form, which is in space group Pnma (COD 1509165).", "No lower state came from starting with parallel spins.", "It has no gap, as the valence and conduction bands overlap, by at least 0.27 eV.", "With spin–orbit coupling it has no gap, as the valence and conduction bands overlap by at least 0.43 eV. Without it there is none, as they overlap by at least 0.27 eV. The two overlaps come from different k-points, so a change in them needn't all be the coupling's."]}, "run_times": {"relaxation_and_ground_state": ["The learned potential PET-MAD, first guess at the structure, which DFT may not use (24 atoms): 13 s on 4 vCPUs (Intel Xeon).", "r²SCAN single point, 6 runs (24 atoms): from 20 s (60 k-points, light settings) to 80 s (168 k-points) on 16 vCPUs, summing to 3.9 min.", "r²SCAN relaxation, 2 runs (24 atoms): 31 s (24 k-points, 4 steps) and 37 s (80 k-points, 5 steps) on 16 vCPUs.", "r²SCAN single point with band energies, 2 runs (24 atoms, 72 k-points): 20 s (bands at 21 k-points) and 3.1 min (bands at 126 k-points) on 16 vCPUs.", "r²SCAN single point with density of states (24 atoms, 36 k-points, 288-point k-mesh for the density of states): 33 s on 16 vCPUs (AMD EPYC).", "r²SCAN+SOC single point with density of states (24 atoms, 36 k-points, 288-point k-mesh for the density of states): 4.0 min on 16 vCPUs (Intel Xeon).", "r²SCAN+SOC single point with band energies (24 atoms, 36 k-points, bands at 12 k-points): 59 s on 16 vCPUs (AMD EPYC).", "Together these used 3.8 vCPU-hours."]}}